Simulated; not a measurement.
{"formula": "SrAu2Ge2", "space_group": "I4/mmm", "property": "Mössbauer parameters", "of": {"nucleus": "197Au"}, "method": {"name": "r²SCAN", "program": "dft", "known_error": "Those of linear gold(I) were 11 to 38% too small, and those of square-planar gold(III) up to 1.9 mm/s off, most of all where the measured one is near zero."}, "notes": ["Spin–orbit coupling is left out, which can move the gradients at and beside Au. In our tests it moved some heavy elements' by next to nothing, and Bi's in Bi₂Se₃ by over half."], "values": {"sites": {"Au": {"isomer_shift_mm_per_s": null, "quadrupole_splitting_mm_per_s": -0.35, "Vzz_1e21_V_per_m2": -3.35, "asymmetry": 0, "Vzz_axis": "along c"}}}, "structure": {"cell": {"a": 4.549, "c": 10.364}, "sites": [["Sr", "2a", 0, 0, 0], ["Au", "4d", 0, 0.5, 0.25], ["Ge", "4e", 0, 0, 0.3789]], "relaxed_in": "r²SCAN", "starting_structure": "a measured one from the Crystallography Open Database"}, "ground_state": {"method": "r²SCAN", "program": "dft", "energy_above_hull_meV_per_atom": 0, "magnetic_order": "none"}, "notes_on_the_results": {"notes": ["The parameters are for atoms at rest. Velocities are for the γ ray of 77.3 keV. The splitting has the sign of eQVzz, for the ground level's tabulated quadrupole moment Q of +547 mb (Stone, IAEA, INDC(NDS)-0833, 2021).", "At Au the isomer shift comes out as +2.24 mm/s.", "By Löwdin's projections in the DFT code, Au's d orbitals hold 9.62 electrons, and dxy + dx²−y² − (dxz + dyz)/2 − dz² is +0.01, with z along the axis of Vzz. These counts move charge from anions to cations, so they compare only between sites with like neighbours, and to about 0.03 electron. A positive imbalance makes Vzz more positive, but uneven p orbitals, which aren't counted, often outweigh it.", "The isomer shift is against a source in Pt, from the density at the nucleus by a straight line that is fitted to the measured shifts of 12 sites. It misses those by nearly a fifth of their range, so the shift isn't given as a value."]}, "run_times": {"this_property": ["r²SCAN single point with electric field gradients (5 atoms, 3,888 k-points): 62 s on 4 vCPUs (Intel Xeon).", "r²SCAN single point with electric field gradients on a coarser k-mesh as a check (5 atoms, 1,728 k-points): 32 s on 4 vCPUs (Intel Xeon).", "r²SCAN single point (5 atoms, 864 k-points): 12 s on 4 vCPUs (AMD EPYC).", "Together these used 7.1 vCPU-minutes."]}}